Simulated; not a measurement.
{"formula": "HfTa2B6", "space_group": "P6/mmm", "property": "electric field gradients and quadrupole couplings", "method": {"name": "r²SCAN", "program": "dft", "known_error": "In our tests on 74 crystals, 83 quadrupole couplings of various elements lay typically 10% from the measured ones, and within 25% four times in five, though small ones can be far off."}, "notes": ["The gradients are for atoms at rest. Vzz is the tensor's principal value of largest size. A coupling is the size of eQVzz/h, for the isotope's tabulated quadrupole moment Q (Stone, IAEA, INDC(NDS)-0833, 2021).", "Spin–orbit coupling is left out, which can move the gradients at and beside Hf and Ta. In our tests it moved some heavy elements' by next to nothing, and Bi's in Bi₂Se₃ by over half."], "caution": "Some of these results are doubtful; see the notes after them.", "values": {"sites": {"Hf": {"Vzz_1e21_V_per_m2": 7.63, "asymmetry": 0.0, "isotope": "177Hf", "quadrupole_coupling_size_MHz": 622, "highest_NQR_line_MHz": 133}, "Ta": {"Vzz_1e21_V_per_m2": 11.2, "asymmetry": 0.0, "isotope": "181Ta", "quadrupole_coupling_size_MHz": 861, "highest_NQR_line_MHz": 184}, "B": {"Vzz_1e21_V_per_m2": -0.13, "asymmetry": 0.68, "Vzz_axis": "at right angles to c (towards a neighbouring B)", "isotope": "11B", "quadrupole_coupling_size_MHz": 0.128, "highest_NQR_line_MHz": 0.069}}}, "structure": {"cell": {"a": 5.378, "c": 3.354}, "sites": [["Hf", "1a", 0, 0, 0], ["Ta", "2c", "1/3", "2/3", 0], ["B", "6k", 0.3349, 0, 0.5]], "relaxed_in": "r²SCAN", "starting_structure": "a calculated one from the Alexandria database"}, "ground_state": {"method": "r²SCAN", "program": "dft", "energy_above_hull_meV_per_atom": 38, "magnetic_order": "none"}, "notes_on_the_results": {"notes": ["By Löwdin's projections, B's p orbital along the axis of Vzz holds 0.86 electrons, and the two across it 0.88 each on average. These counts move charge from anions to cations, so they compare only between sites with like neighbours, and to about 0.03 electron. In our tests an imbalance of under 0.2 electron followed the gradient poorly.", "At Hf and Ta, a coarser mesh of k-points may change the gradient by up to a quarter, or by 0.04 × 10²¹ V/m² where it is small."]}, "run_times": {"this_property": ["r²SCAN single point with electric field gradients (9 atoms, 5,400 k-points): 10 s on 16 vCPUs (AMD EPYC).", "r²SCAN single point with electric field gradients (9 atoms, 2,736 k-points): 15 s on 4 vCPUs (AMD EPYC).", "r²SCAN single point (9 atoms, 1,215 k-points): 12 s on 4 vCPUs (AMD EPYC).", "Together these used 4.5 vCPU-minutes."]}}